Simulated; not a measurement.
{"formula": "BaPtGe", "space_group": "P2_13", "property": "Seebeck coefficient against doping and temperature", "of": {"carriers": "holes"}, "method": {"name": "Boltzmann equation at a constant relaxation time, on r²SCAN's bands with spin–orbit coupling", "program": "The DFT code and BoltzTraP2 26.3.1", "known_error": "In our tests on six undoped semimetals at 300 K, it had the wrong sign in four, and missed the measured coefficients by 9 to 177 μV/K. In later tests with the DFT code on ScAs and WSi₂, whose bands overlap by over 1 eV, it had the right signs, and missed their small coefficients by up to 7 μV/K. Our only test on a doped crystal whose bands overlap by over 0.1 eV in r²SCAN was Cu₃SbSe₄, which is really a semiconductor, and there it missed measured coefficients by up to 340 μV/K."}, "notes": ["Each mass is that of one parabolic band with as many holes and the same conductivity or Seebeck coefficient. Those are of the holes alone, and count the undoped crystal's own among them.", "While one sign of carrier conducts, the coefficient depends on how the relaxation time changes with energy, and not on its length. The second set of values has scattering in proportion to the density of states, which in doped crystals missed measurements by more, nearly always falling short, and sometimes had the wrong sign. Among undoped semimetals it had the measured sign in CoSi, NbP, NbAs, TaAs and ScAs, but on r²SCAN's bands not in Fe₂VAl.", "Doping only moves the Fermi level in the static crystal's bands, which is crude at 10²¹ per cm³. Phonon drag and polarons are left out, and whether the crystal can be so doped or so heated isn't calculated."], "caution": "Some of these results are doubtful; see the notes after them.", "values": {"net_doping_per_cm3": [1e+18, 1e+19, 1e+20, 1e+21], "seebeck_coefficient_microvolt_per_K": {"300 K": [6, 6, 6, 5], "600 K": [11, 11, 11, 12], "900 K": [16, 16, 16, 19]}, "seebeck_coefficient_with_scattering_by_density_of_states_microvolt_per_K": {"300 K": [-8, -8, -8, -14], "600 K": [-15, -15, -16, -22], "900 K": [-21, -21, -22, -27]}, "conductivity_over_relaxation_time_1e18_per_ohm_m_s": {"300 K": [110, 110, 110, 120], "600 K": [110, 110, 110, 120], "900 K": [110, 110, 110, 120]}, "undoped_seebeck_coefficient_microvolt_per_K": {"300 K": 6, "600 K": 11, "900 K": 16}, "undoped_seebeck_coefficient_with_scattering_by_density_of_states_microvolt_per_K": {"300 K": -8, "600 K": -15, "900 K": -21}, "undoped_conductivity_over_relaxation_time_1e18_per_ohm_m_s": {"300 K": 110, "600 K": 110, "900 K": 110}, "undoped_carriers_of_each_sign_per_cm3": {"300 K": 1e+21, "600 K": 1e+21, "900 K": 1.1e+21}, "fermi_level_below_the_valence_band_top_eV": {"300 K": [0.63, 0.63, 0.64, 0.74], "600 K": [0.62, 0.63, 0.64, 0.73], "900 K": [0.61, 0.62, 0.63, 0.72]}, "conductivity_mass_in_electron_masses": {"300 K": [0.42, 0.42, 0.43, 0.5], "600 K": [0.44, 0.44, 0.44, 0.51], "900 K": [0.46, 0.46, 0.47, 0.54]}, "seebeck_mass_in_electron_masses": {"300 K": [0.83, 0.83, 0.84, 0.9], "600 K": [0.85, 0.85, 0.85, 0.92], "900 K": [0.86, 0.86, 0.87, 0.93]}, "highest_power_factor_over_relaxation_time_1e10_W_per_m_K2_s": {"300 K": 0.34, "600 K": 1.8, "900 K": 4.2}, "doping_at_that_power_factor_per_cm3": {"300 K": 1e+20, "600 K": 1e+21, "900 K": 1e+21}, "seebeck_coefficient_at_that_power_factor_microvolt_per_K": {"300 K": 6, "600 K": 12, "900 K": 19}, "overlap_of_these_bands_eV": 0.91}, "structure": {"cell": {"a": 6.79}, "sites": [["Ba", "4a", 0.1123, 0.1123, 0.1123], ["Pt", "4a", 0.8411, 0.8411, 0.8411], ["Ge", "4a", 0.4072, 0.4072, 0.4072]], "relaxed_in": "r²SCAN", "starting_structure": "a measured one from the Crystallography Open Database"}, "ground_state": {"method": "r²SCAN", "program": "dft", "energy_above_hull_meV_per_atom": 0, "magnetic_order": "none"}, "notes_on_the_results": {"notes": ["The undoped crystal's own electrons and holes change the coefficient by 10 μV/K or more up to 10²¹ per cm³ at 300 K, up to 10²¹ at 600 K and up to 10²¹ at 900 K, and the second set's often at heavier doping and lower temperature too. Those values hang on the overlap, and on giving electrons and holes the same relaxation time. HSE06 gives these bands no gap.", "The bands have an overlap of 0.91 eV, against an overlap of 0.78 eV without spin–orbit coupling. A narrow gap or an overlap can change much with the method, and these results with it.", "Within 0.3 eV of their top, the valence bands have maxima at R (one valley). Valleys with a barrier of under 15 meV between them count as one.", "BoltzTraP2 interpolated the bands from 574 k-points that symmetry leaves distinct, and misses further points in and around the overlap by about 4 meV.", "If the real crystal has a gap, even HSE06 may leave it too narrow or closed, since the structure was relaxed without one, which can move the bonds that set it.", "The undoped values hang on the overlap, and the coefficient above all on the assumption that electrons and holes have the same relaxation time. At 300, 600 and 900 K the two sets disagree even in its sign, so the bands alone don't settle it.", "The highest power factor is sought among the dopings of 10¹⁷ to 10²¹ per cm³ that give the coefficient the carriers' own sign, and leave the Fermi level within 0.5 eV of the overlap. At 600 and 900 K it is still rising at one of those limits. At 300, 600 and 900 K its coefficient is under 100 μV/K in size, so the carriers' own conduction of heat would leave a poor thermoelectric."]}, "run_times": {"this_property": ["r²SCAN+SOC single point with band energies, 6 runs (12 atoms, 250 k-points): from 41 s (bands at 15 k-points) to 4.2 min (bands at 126 k-points) on 16 vCPUs (AMD EPYC), summing to 14 min.", "BoltzTraP2, band interpolation and Boltzmann transport (12 atoms, 26 bands, 574 irreducible k-points): 12 s on 4 vCPUs (AMD EPYC).", "BoltzTraP2, band interpolation and search for valleys (12 atoms, 26 bands, 574 irreducible k-points): 13 s on 4 vCPUs (AMD EPYC).", "Together these used 3.6 vCPU-hours."]}}